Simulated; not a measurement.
{"formula": "MnPd6Au2", "space_group": "P-1", "property": "altermagnetism and spin splitting", "method": {"name": "r²SCAN", "program": "dft", "known_error": "Its classing of a given order agreed with a second analysis for all 137 antiferromagnets in our tests, so it is as sure as the calculated order and structure."}, "notes": ["The values leave out spin–orbit coupling.", "The remaining notes are on the crystal's structure and ground state.", "r²SCAN can give a metal moments that are too large, or that the real one lacks, and can choose the wrong order."], "caution": "The crystal's structure or ground state is in some doubt; see the notes after the results.", "structure": {"cell": {"a": 4.835, "b": 4.842, "c": 7.082, "alpha": 76.57, "beta": 83, "gamma": 59.98}, "sites": [["Mn", "1a", 0, 0, 0], ["Pd", "2i", -0.0001, 0.7812, 0.6714], ["Pd", "2i", 0.3326, 0.3327, 0.9997], ["Pd", "2i", 0.3337, 0.111, 0.6728], ["Au", "2i", 0.3308, 0.5536, 0.3295]], "relaxed_in": "r²SCAN", "starting_structure": "a calculated one from the Alexandria database"}, "values": {"is_altermagnet": false, "largest_spin_moment_within_a_sphere_μB": 4.26}, "ground_state": {"method": "r²SCAN", "program": "dft", "energy_above_hull_meV_per_atom": 18, "magnetic_order": "antiferromagnetic"}, "notes_on_the_results": {"notes": ["In the calculated order, spins are opposed in 2/3 of the Mn–Mn pairs at 4.84 Å. The real crystal's pattern can be another.", "It isn't an altermagnet, since a translation takes one spin's atoms to the other's, which makes the two spins' bands the same at every k-point. None of the orders that were searched is one.", "The remaining notes are on the crystal's structure and ground state.", "Another structure of this formula, one from OQMD in space group C2/m, lies 15 meV per atom below the crystal."]}}